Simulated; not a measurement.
{"formula": "TlMnInBr6", "space_group": "P-31c", "property": "orbital make-up of the electronic states", "method": {"name": "r²SCAN+U+rVV10 (U = 1.7 eV on Mn), with Löwdin's projections of the states", "program": "our DFT code", "known_error": "In our tests on eleven compounds of Cr to Ni, VASP's U, which acts on other orbitals than our DFT code's, gave the d states 1 to 9 points more of the valence edge, in one made the lowest empty state another band's, and moved the d states' centre up by up to 0.4 eV and the anion's p down by up to 0.6 in the five where those were compared, while another choice of orbitals often changes a share by 10 to 60% of itself."}, "notes": ["Our DFT code projects the states on free atoms' orbitals, made orthogonal by Löwdin's method, and our own script averages over energy, so counts and shares are approximate.", "A shell's centre is the mean energy of the middle 80% of its filled states, over all its element's atoms, and its marks are the means around their 10% and 90% points. Its count includes its share of the bonds, so a formally empty shell has one too.", "Energies are from the valence-band top, and states are counted down to −12 eV, or −17 for Tl 6s, Tl 6p, In 5s, In 5p and Br 4p. A shell may have gaps between its marks, so its centre is a mean and needn't be a level. Weight in a distant band can pull a mark far out, and the centre too.", "The U lowers the filled states of the shell that it acts on and raises the empty ones, so these figures depend on its size.", "The shares of the highest filled and the lowest empty state are means over any states that are degenerate with them. Those within 0.3 eV can differ, since a flatter band nearby can outweigh that state.", "The rest of the states lies in shells that aren't named, such as most elements' outer s, or in no orbital, as between the atoms. Most metals' empty p shells aren't projected on, so their neighbours' counts and shares take in part of that weight.", "These states are calculated without spin–orbit coupling, which would split Br 4p, In 5p and Tl 6p.", "The remaining notes are on the crystal's structure and ground state.", "In our tests on five chlorides and bromides, the gap in r²SCAN with a U was up to 1.5 eV too narrow.", "r²SCAN+U+rVV10 can choose the wrong magnetic order, or give one to a crystal that really has none."], "structure": {"cell": {"a": 6.947, "c": 14.13}, "sites": [["Tl", "2b", 0, 0, 0], ["Mn", "2c", "1/3", "2/3", 0.25], ["In", "2d", "2/3", "1/3", 0.25], ["Br", "12i", -0.0002, 0.3711, 0.1399]], "relaxed_in": "r²SCAN+U+rVV10 (U = 1.7 eV on Mn)", "starting_structure": "a calculated one from the Alexandria database"}, "values": {"filled_shells": {"Tl 6s": {"electrons_per_atom": 2.0, "centre_eV": -3.47, "lower_mark_eV": -5.0, "upper_mark_eV": -0.5}, "Tl 6p": {"electrons_per_atom": 0.8, "centre_eV": null, "lower_mark_eV": null, "upper_mark_eV": -1.3}, "Mn 3d": {"electrons_per_atom": 5.2, "centre_eV": -3.32, "lower_mark_eV": -4.1, "upper_mark_eV": -1.2}, "In 5s": {"electrons_per_atom": 0.9, "centre_eV": -6.26, "lower_mark_eV": -14.0, "upper_mark_eV": -4.7}, "In 5p": {"electrons_per_atom": 1.5, "centre_eV": null, "lower_mark_eV": null, "upper_mark_eV": -2.4}, "Br 4p": {"electrons_per_atom": 5.4, "centre_eV": -2.06, "lower_mark_eV": -4.1, "upper_mark_eV": -0.9}}, "shares_within_0.3_eV_of_the_valence_band_top_percent": {"Br 4p": 71, "Tl 6s": 14, "Mn 3d": 13, "Tl 6p": 1, "the rest": 1}, "shares_within_0.3_eV_of_the_conduction_band_bottom_percent": {"In 5s": 43, "Br 4p": 36, "Tl 6p": 8, "Mn 3d": 4, "the rest": 8}, "shares_of_the_highest_filled_state_percent": {"Br 4p": 69, "Tl 6s": 19, "Mn 3d": 10, "the rest": 1}, "shares_of_the_lowest_empty_state_percent": {"In 5s": 42, "Br 4p": 32, "Tl 6p": 9, "Mn 3d": 6, "the rest": 10}}, "ground_state": {"method": "r²SCAN+U+rVV10", "program": "our DFT code", "energy_above_hull_meV_per_atom": 31, "magnetic_order": "antiferromagnetic"}, "notes_on_the_results": {"notes": ["Part of Tl 6p lies far down, among the s bands, which pull its lower mark down to −14.6 eV, and can pull its centre too, which comes out at −4.55 eV, so neither is given as a value.", "Part of In 5p lies far down, among the s bands, which pull its lower mark down to −14.5 eV, and can pull its centre too, which comes out at −6.86 eV, so neither is given as a value."]}, "run_times": {"this_property": ["Our DFT code, r²SCAN+U+rVV10 single point with density of states (36 atoms, 36 k-points, 160-point k-mesh for the density of states, spin-polarised): 4.2 min on 16 vCPUs (Intel Xeon)."]}}